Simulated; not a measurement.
{"formula": "AlTiN2", "space_group": "P4/mmm", "property": "a calculation that gave no result", "of": {"calculation": "a search for hops in a learned potential", "settings": {"ion": "N", "by": "interstitial"}}, "method": {"name": "a search for hops in a learned potential, for the crystal as relaxed in r²SCAN", "program": "UPET 0.3.1, and the DFT code"}, "caution": "The crystal's structure or ground state is in some doubt; see the notes after the results.", "structure": {"cell": {"a": 2.927, "c": 4.204}, "sites": [["Al", "1a", 0, 0, 0], ["Ti", "1d", 0.5, 0.5, 0.5], ["N", "1b", 0, 0, 0.5], ["N", "1c", 0.5, 0.5, 0]], "relaxed_in": "r²SCAN", "starting_structure": "an ordered model of a disordered alloy, made by putting other elements into a structure from the Materials Project or the Crystallography Open Database and relaxing it with the learned potential PET-OMat"}, "ground_state": {"method": "r²SCAN", "program": "dft", "energy_above_hull_meV_per_atom": 267, "magnetic_order": "none"}, "notes_on_the_results": {"notes": ["No barrier is given for interstitial N, since the search in the learned potential failed to reach the saddle of a hop that may decide the barrier, and a second search, in PET-OMat, gave no sound path either. So DFT had no sound path to calculate. The search ran in the learned potential PET-MAD, in a supercell of 64 atoms that repeats every 8.4 Å, with the crystal's lattice held. The interstitial and its saddles were then relaxed again in a cell of 256 atoms (14.4 Å), whose energies are given. The interstitial is at (0.27, 0.50, 0.00), with 2 Al at 1.83 Å, 2 Ti at 2.12 Å and 1 N at 1.37 Å. Energies are counted from the interstitial's lowest form. The lowest hops are one of 2.24 Å along a, with its saddle at 2.05 eV; one of 0.69 Å along a, at 2.34 eV. Of 40 candidate hops, 9 were followed to a saddle, and 7 of those proved to be several hops in a row. As the potential relaxes them, without DFT, the hops that it followed to a saddle cross the crystal along a, or along a like direction in a separate row at 2.05 eV, which is at best an upper limit. That figure doesn't count as a value. Halfway along, and roughly relaxed by the potential in the smaller cell, one hop whose saddle wasn't reached lies at 1.23 eV. The search broke down there, so that is no result. Its band had its highest image at 5.31 eV when given up, which is no result either. The search was then repeated with PET-OMat as the potential. As the potential relaxes them, without DFT, the hops that it followed to a saddle cross the crystal along a, or along a like direction in a separate row at 2.12 eV, which is at best an upper limit. That figure doesn't count as a value. Halfway along, and roughly relaxed by the potential in the smaller cell, one hop whose saddle wasn't reached lies at 2.51 eV. The search broke down there, so that is no result. Its band had its highest image at 7.27 eV when given up, which is no result either. Every barrier, place, length and energy here, but the perfect crystal's, comes from structures that the learned potential relaxed and DFT didn't. Fixed settings of the search for hops, unless a run says otherwise: BFGS relaxes the defect's forms to 0.015 eV/Å or for 150 steps, whichever comes first. A band starts with 5 to 9 images between its ends, and has springs of 1 eV/Å² and the improved tangent. FIRE moves it to 0.3 eV/Å or for 25 steps, and then, with its top image climbing and looser limits for the others, to 0.04 eV/Å or for 80 steps. A band that passes a resting place is split there. A top image that hasn't settled is then moved on its own, by BFGS. A hop is given up if its ends relax to other places, if over 0.12 eV/Å is left on its top image, or if an atom jumps over 2.2 Å between images. In a larger cell BFGS relaxes each form and saddle to 0.01 eV/Å or for 110 steps, with a saddle kept from moving along its band. Any band still running 120 minutes into the search is stopped, and so is any relaxation at 180 minutes. Within one search, any second potential only recalculates the energies, with no atom moved, and its figures aren't given here.", "The remaining notes are on the crystal's structure and ground state.", "Another structure of this formula, one from the Materials Project in space group R-3m, lies 50 meV per atom below the crystal."]}, "run_times": {"this_calculation": ["The learned potential PET-MAD, relaxations and nudged elastic bands for an interstitial's hops (65 atoms, at least 9 paths, minima and saddles relaxed again with 257 atoms): 84 min on 16 vCPUs (Intel Xeon).", "The learned potential PET-OMat, relaxations and nudged elastic bands for an interstitial's hops (65 atoms, at least 8 paths, minima and saddles relaxed again with 257 atoms): 72 min on 16 vCPUs (AMD EPYC).", "Together these used 42 vCPU-hours."]}}